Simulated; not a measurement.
{"title": "Re dissolved in ZrB₂", "series": ["Guests in ZrB₂, between the sites", "Guests in ZrB₂, on the Zr site", "Re in conducting borides, oxides and phosphides, between the sites", "Re in conducting borides, oxides and phosphides, on a metal's site"], "method": "Plane-wave PAW DFT in our DFT code, in a neutral periodic cell of the ideal crystal, of fixed size, at 0 K, with no zero-point energy or spin–orbit coupling. The learned potential PET-OMat-S 1.0 proposed starting structures, and gives none of the values. r²SCAN relaxed them with quicker settings: a 2×2×2 k-mesh, a smearing of 0.2 eV, coarser grids, larger cores for a host's late metals, and plane waves that fade out around 390 eV. r²SCAN's energies are single points at those structures, on a 5×5×5 mesh (interpolated from a coarser one) with that cutoff at 450 eV and a search for lower electronic and magnetic states, and are extrapolated from a smearing of 0.1 eV to none. PBEsol, RPBE and optB86b-vdW gave single points on the coarse mesh, with spin only where r²SCAN has moments and with those structures stretched to each one's own lattice, and take r²SCAN's correction for the mesh.", "definitions": "A solution energy is that of putting one guest atom in the crystal, and is positive where that costs energy. The guest comes from hexagonal close-packed Re. A removed host atom goes to a reservoir at either of two limits. Each is where the host meets that pure element (hexagonal close-packed Zr; α-rhombohedral B) or, if that comes first, where the other element's vacancies cost nothing. Each method has its own limits, which are named as in r²SCAN. These are outer bounds, which ignore antisites, the host's other compounds and any that the guest would form. A relaxation volume is by how much the defect would swell the crystal at a fixed shape (which the bulk modulus also assumes), from the cell's pressure. The strain energy is roughly what that swelling would take off the solution energy, and hasn't been taken off. A route's highest saddle includes the making of any vacancy, and so is its activation energy in equilibrium, along its easiest direction. Routes and sites that aren't listed aren't compared, and may be lower.", "known_errors": "These solution energies haven't been checked against measurements. Interstitials' barriers in compounds haven't been checked against measurements. In compounds, activation energies were on average 51% off the measured ones, and 9 of 10 were too high. That misses our mark for the values. In tests, a final mesh 1.6 times as dense moved 9 solution energies by 0.03 eV on average (0.9% of their size, and 0.06 eV at most). Cells of twice the size moved 15 solution energies by 0.05 eV on average (1.4% of their size, and 0.19 eV at most). VASP in our DFT code's place moved 9 solution energies by 0.01 eV on average (0.3% of their size, and 0.03 eV at most).", "doubts": ["Some of these results are doubtful; see the notes after them."], "host": {"name": "ZrB₂", "structure": "AlB₂ type", "space_group": "P6/mmm (191)", "r²SCAN lattice constants, Å": [3.168, 3.168, 3.551], "r²SCAN bulk modulus, GPa": 243, "supercell": "192 sites, at least 12.67 Å from their images", "formation energy, eV per atom": {"r²SCAN": -1.07, "PBEsol": -1.08, "RPBE": -1.0, "optB86b-vdW": -1.05}, "r²SCAN mean Bader charges, e": {"Zr": 1.65, "B": -0.83}, "r²SCAN chemical potentials, in eV from the pure elements'": {"Zr-rich": {"Zr": 0.0, "B": -1.6}, "B-rich": {"Zr": -3.2, "B": 0.0}}}, "sites": {"on the Zr site": {"solution energy, eV": {"against pure Zr": {"r²SCAN": 4.12, "PBEsol": 3.91, "RPBE": 3.82, "optB86b-vdW": 3.94}, "Zr-rich": {"r²SCAN": 4.12, "PBEsol": 3.91, "RPBE": 3.82, "optB86b-vdW": 3.94}, "B-rich": {"r²SCAN": 0.92, "PBEsol": 0.67, "RPBE": 0.83, "optB86b-vdW": 0.78}}, "agreement": "r²SCAN, PBEsol, RPBE and optB86b-vdW put its value against pure Zr from 3.82 to 4.12 eV, a spread of 7% of r²SCAN's value.", "in r²SCAN": {"guest's nearest atoms' distances, Å": {"B": [2.52, 2.52, 2.52, 2.52, 2.52, 2.52, 2.52, 2.52, 2.52, 2.52, 2.52, 2.52], "Zr": [3.15, 3.15, 3.15, 3.15, 3.15, 3.16]}, "guest's Bader charge, e": 0.47, "guest's Bader volume, Å³": 15.5, "guest's moment, μB": 0.0, "relaxation volume, Å³": -6.5, "those distances in the perfect crystal, Å": {"B": [2.55, 2.55, 2.55, 2.55, 2.55, 2.55, 2.55, 2.55, 2.55, 2.55, 2.55, 2.55], "Zr": [3.17, 3.17, 3.17, 3.17, 3.17, 3.17]}, "guest's distance from the site, Å": 0.0, "largest move of a host atom, Å": 0.03, "strain energy of the fixed cell, eV": 0.02, "atoms around the guest (x y z from it, Å)": "B 1.56 0.90 -1.76; B 0.00 1.80 -1.76; B 1.56 0.90 1.76; B 1.56 -0.90 -1.76; B -1.56 0.90 -1.76; B 0.00 -1.80 -1.76; B 0.00 1.80 1.76; B -1.56 -0.90 -1.76; B 1.56 -0.90 1.77; B 0.00 -1.80 1.76; B -1.56 -0.90 1.76; B -1.56 0.90 1.77; Zr 1.57 2.73 0.00; Zr 3.15 0.00 0.00; Zr -1.58 2.73 0.00; Zr 1.57 -2.73 0.00; Zr -1.58 -2.73 0.00; Zr -3.16 0.00 0.00"}}, "added, as an interstitial": {"solution energy, eV": {"r²SCAN": 10.88, "PBEsol": 11.17, "RPBE": 10.56, "optB86b-vdW": 10.84}, "agreement": "r²SCAN, PBEsol, RPBE and optB86b-vdW put it from 10.56 to 11.17 eV, a spread of 6% of r²SCAN's value.", "in r²SCAN": {"form": "The guest is on a site of B, 0.07 Å from its centre. Empty or shared site: B (1.8 Å from the guest). An atom of B (2.0 Å from the guest) lies off the sites, 1.5 Å from an atom of B. An atom of B (2.0 Å from the guest) lies off the sites, 1.5 Å from an atom of B.", "guest's nearest atoms' distances, Å": {"B": [2.03, 2.03, 2.08, 2.08]}, "guest's moment, μB": 0.0, "relaxation volume, Å³": 31.1, "atoms around the guest (x y z from it, Å)": "B 2.01 -0.29 0.00; B 1.26 -1.59 0.00; B -1.81 -1.02 0.00; B -0.02 2.08 0.00; Zr -1.67 0.96 -1.84; Zr -1.67 0.96 1.84; Zr -0.13 -1.90 -1.89; Zr 1.58 1.06 -1.89; Zr -0.13 -1.90 1.89; Zr 1.58 1.06 1.89; B -3.26 0.00 0.00; B -1.63 2.82 0.00; B -1.71 -2.79 0.00; B 1.56 2.88 0.00; B 3.43 0.25 0.00; B 1.50 -3.09 0.00", "strain energy of the fixed cell, eV": 0.37}}}, "compared": {"Zr-rich": {"lowest of these sites": {"r²SCAN": "Zr site", "PBEsol": "Zr site", "RPBE": "Zr site", "optB86b-vdW": "Zr site"}, "each route's highest saddle over the guest on its lowest site, eV": {"as an interstitial": {"r²SCAN": 9.61, "PBEsol": 9.94, "RPBE": 9.5, "optB86b-vdW": 9.67}, "by Zr vacancies": {"r²SCAN": 10.1, "PBEsol": 11.1, "RPBE": 9.87, "optB86b-vdW": 10.49}}, "lowest of these routes": {"r²SCAN": "as an interstitial", "PBEsol": "as an interstitial", "RPBE": "as an interstitial", "optB86b-vdW": "as an interstitial"}}, "B-rich": {"lowest of these sites": {"r²SCAN": "Zr site", "PBEsol": "Zr site", "RPBE": "Zr site", "optB86b-vdW": "Zr site"}, "each route's highest saddle over the guest on its lowest site, eV": {"as an interstitial": {"r²SCAN": 12.81, "PBEsol": 13.19, "RPBE": 12.48, "optB86b-vdW": 12.83}, "by Zr vacancies": {"r²SCAN": 6.9, "PBEsol": 7.86, "RPBE": 6.88, "optB86b-vdW": 7.33}}, "lowest of these routes": {"r²SCAN": "by Zr vacancies", "PBEsol": "by Zr vacancies", "RPBE": "by Zr vacancies", "optB86b-vdW": "by Zr vacancies"}}}, "notes_on_the_results": {"doubts": ["In r²SCAN the guest and a vacancy on the Zr sites still attract by 0.21 eV when 5.49 Å apart. If that comes from the cell's size, that site's solution, binding and activation energies are off by up to as much.", "The route as an interstitial has doubts, which its own record lists.", "The route by Zr vacancies has doubts, which its own record lists."]}, "run_times": ["r²SCAN relaxation of the perfect supercell, in our DFT code (192 atoms): 78 s on 16 vCPUs (AMD EPYC).", "r²SCAN single points at the full cutoff, on the fine mesh with a search for lower electronic states, and on the coarse mesh, in our DFT code (192 atoms): 702 s on 16 vCPUs (AMD EPYC).", "single points in PBEsol, RPBE, optB86b-vdW, in our DFT code (192 atoms): 159 s on 8 vCPUs (AMD EPYC).", "relaxations of a reference crystal or molecule in each functional, in our DFT code, 8 runs (2 to 36 atoms): 7 to 37 s each on 8 vCPUs (AMD EPYC).", "a search for single sites' forms with the learned potential PET-OMat-S 1.0, which only proposes structures (192 atoms): 117 s on 4 vCPUs (Intel Xeon).", "r²SCAN relaxations of one site, in our DFT code (192 atoms): 274 s on 8 vCPUs (AMD EPYC 9755).", "r²SCAN single points at the full cutoff, on the fine mesh with a search for lower electronic states, and on the coarse mesh, in our DFT code, 6 runs (192 to 193 atoms): 34 to 51 s each on one H100.", "single points in PBEsol, RPBE, optB86b-vdW, in our DFT code, 2 runs (192 to 193 atoms): 10 to 38 s each on one H100.", "a search for forms and paths with the learned potential PET-OMat-S 1.0, which only proposes structures (193 atoms): 2,912 s on 8 vCPUs (AMD EPYC).", "a stretch of the search for the lowest path, which is many r²SCAN relaxations and elastic bands, in our DFT code (193 atoms): 845 s on one H100."]}